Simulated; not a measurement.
{"formula": "Na3In(PO4)2", "space_group": "C2/m", "property": "band gap", "method": {"name": "HSE06, without phonons or spin–orbit coupling, but for the values that name the coupling", "program": "dft"}, "notes": ["Coordinates of k are in the reciprocal axes of the conventional cell."], "structure": {"cell": {"a": 8.635, "b": 5.466, "c": 7.023, "beta": 90.14}, "sites": [["Na", "2a", 0, 0, 0], ["Na", "4i", 0.3104, 0, 0.7854], ["In", "2c", 0, 0, 0.5], ["P", "4i", 0.3469, 0, 0.2775], ["O", "4i", 0.2454, 0, 0.4571], ["O", "4i", 0.2493, 0, 0.099], ["O", "8j", 0.0452, 0.2701, 0.7213]], "relaxed_in": "r²SCAN", "starting_structure": "a calculated one from the Materials Project"}, "values": {"band_gap_eV": 5.37, "gap_type": "indirect", "valence_top_at": "zone-boundary point k = (1, 0, 0)", "conduction_bottom_at": "Γ", "least_direct_gap_eV": 5.68, "least_direct_gap_at": "Γ", "band_gap_with_spin_orbit_eV": 5.37}, "ground_state": {"method": "r²SCAN", "program": "dft", "energy_above_hull_meV_per_atom": 0, "band_gap_eV": 4.24, "magnetic_order": "none"}, "notes_on_the_results": {"notes": ["Spin–orbit coupling doesn't change the gap in r²SCAN on this structure, and so is taken not to change HSE06's."], "on_the_method": {"known_error": "In our tests on crystals other than halides to which it gave 4 to 6 eV, HSE06 missed 14 measured band gaps by 0.4 eV on average, nearly always too narrow, and 28 edges of absorption by as much, either way."}}, "run_times": {"this_property": ["HSE06 single point with band energies (14 atoms, 36 k-points, bands at 3 k-points): 9 s on 16 vCPUs (AMD EPYC).", "r²SCAN+SOC single point with band energies (14 atoms, 64 k-points, with a search for the band edges over many further k-points): 7 s on 16 vCPUs (AMD EPYC).", "Together these used 4.3 vCPU-minutes.", "Of these, the runs added for a study of the band edges with spin–orbit coupling (methods run: r²SCAN+SOC) used 1.9 vCPU-minutes.", "A calculation may also rest on runs that weren't added for it."]}}